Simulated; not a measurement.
{"fragment": "Rh(CO)2", "formula": "RhC2O2", "covered_by": "I*, 4 in the cell, or 2.5 a nm²", "face": "Rh(111)", "about": "Part of a network of reactions for the thermal atomic layer deposition of Rh on itself. The slab was cut from the crystal at rev-vdW-DF2's lattice (a = 3.811 Å), and is 6.6 Å thick, with its lowest 50% of atoms held. In rev-vdW-DF2's tests of this slab with Cl, CO and an adatom, a finer k-mesh than the energies' moved an energy of adsorption by up to 0.01 eV (0.6%), a wider cell (where the site was the same) by 0.04 eV (2.1%), and more held layers by 0.06 eV (3.0%), where the percentages are of those energies' mean size. The clean slab has no moment in rev-vdW-DF2, but r²SCAN+rVV10 has a magnetic state that is 3 meV an atom lower, which isn't used.", "method": "Plane-wave PAW DFT in our DFT code. rev-vdW-DF2 made the structures and vibrations, from starts that learned potentials proposed, and r²SCAN+rVV10, optB88-vdW and RPBE are single points on those structures. optB88-vdW is close kin to rev-vdW-DF2, so their agreement shows little. RPBE has no dispersion, so it binds large fragments too weakly, to the slab and to each other. A star marks what is adsorbed. Energies are electronic, with no zero-point energy unless they say so. PET-MAD ran with D3 dispersion. The slab is Rh100, with its lowest 50 atoms held, in a cell of 1.57 nm² by 22.5 Å, with a dipole correction. Its k-mesh is 2×2 shifted for structures and 3×3 for energies, which are extrapolated from a Gaussian smearing of 0.2 eV. Each energy had a search for lower electronic states. rev-vdW-DF2's also tested for a magnet, and the other methods have spin only where it found one. In a bond or a structure the slab's atoms are marked (s) and the layer's (l), and z is from the slab's highest atom under the layer alone. Atoms count as bonded within 1.22 times the sum of their covalent radii plus 0.1 Å, and hollows of different stacking aren't told apart. Wavenumbers are with the slab held still, so by the reduced mass the stretch of a bond to one of its atoms is too low, by up to about half where that atom is much the lighter. The layer is held still too, so the stretch of a heavy atom's bond to one of its light atoms can be several times too low. The layer's copies are spectators, and whatever the equation names is added to them. Every structure has that same count, which stay whole on the slab but are arranged anew, and its energy is taken against the layer alone, as its own search arranged it, which needn't be the lowest way. What is added can squeeze the spectators into the rest of a small cell, which can cost more than on a wide face at this coverage. Only a metal atom that is added, bare or in a complex, may bond to spectators, and not if one of its ligands is their like. Any other bond to one counts as another species, and so as another step. Whether such a layer would form, or last at a process's temperature, isn't tested here.", "the_layer_alone_in_rev-vdW-DF2": {"copies_by_their_bonds": {"I to 3 Rh": 4}}, "known_errors": ["Against 9 binding energies of H, O and small molecules on Ru, Rh and Ir, derived from measurements, the mean absolute error was 0.33 eV (29% of the mean size) in rev-vdW-DF2, 0.49 (43%) in r²SCAN+rVV10, 0.33 (29%) in optB88-vdW and 0.29 (25%) in RPBE. In rev-vdW-DF2, all of them were too strong. RPBE's error is mostly that of NH₃ and two alkanes, which it binds too weakly or not at all. In rev-vdW-DF2, 7 differences between them of over 0.2 eV (0.61 on average) were 25% off, and 100% had the right sign. So rev-vdW-DF2 missed our pass mark (0.2 eV and 25%, with differences under 50% off and 85% right in sign). Trends between faces are barely tested. No measured case had a halogen, a precursor or a large ligand, or was on Mo or a compound.", "In all 26 whole reactions that were checked against tabulated enthalpies (of metal halides, carbonyls and RuO₄), all four methods put the way from the gaseous precursor to the film too far uphill, by a mean 1.6 to 1.9 eV a molecule (47% to 57% of the mean size). Their spread doesn't show this error, and how it's shared among the steps is unknown.", "That check is of clean faces. Among spectators only two values were checked, water's binding among O on Ru and CO's barrier to burning among O on Rh (with 0.44 of a layer, against the measured 0.5), and the mean absolute error was 0.18 eV (20% of the mean size) in rev-vdW-DF2, 0.33 (37%) in r²SCAN+rVV10, 0.18 (21%) in optB88-vdW and 0.27 (30%) in RPBE. These are too few for a pass.", "A lower arrangement may exist. A fragment that is no step's reactant has seldom had such a start.", "Of 161 random states and tops on covered faces, a search twice as long from another seed found one lower by over 0.1 eV for 29 (18%), by 1.12 eV at most, and only a higher one for 25. It found one for 1 of the 2 that had none.", "In 14 random cases with no spin in the narrower cells, VASP's r²SCAN+rVV10 gave the saddles' heights over their two ends within 0.008 eV of this program's on average (1.0% of their mean size), and 0.04 eV at worst."], "search": "The learned potential PET-MAD relaxed 73 starts, and then 32 changes to the lowest. Some were set aside, as it broke up (8 starts). Another learned potential relaxed the lowest again. DFT relaxed 4 of the proposed structures.", "reaction": "Rh(solid) + 2 CH4(g) + 2 H2O(g) → Rh(CO)2* + 6 H2(g)", "its_energy_eV": {"covered": {"rev-vdW-DF2": 2.53, "r²SCAN+rVV10": 2.74, "optB88-vdW": 2.39, "RPBE": 3.5, "range": "1.11 eV, 40% of their mean size (0.35 eV without RPBE)", "signs": "agree"}, "clean": {"rev-vdW-DF2": 2.54, "r²SCAN+rVV10": 2.74, "optB88-vdW": 2.41, "RPBE": 3.38}}, "rise_from_the_clean_face_eV": {"rev-vdW-DF2": -0.01, "r²SCAN+rVV10": 0.01, "optB88-vdW": -0.03, "RPBE": 0.12, "range": "0.15 eV, of values near zero (0.04 eV without RPBE)", "signs": "too near zero to tell"}, "in_rev-vdW-DF2": {"bonded": "Rh to 3 Rh; C to 1 Rh; C to 3 Rh", "bonded_on_the_clean_face": "Rh to 3 Rh; C to 1 Rh; C to 3 Rh", "bonds_to_the_slab_Å": {"Rh1–Rh(s)": [2.53, 2.65, 2.68], "C2–Rh(s)": [2.03], "C4–Rh(s)": [2.0, 2.03, 2.1]}, "own_bonds_Å": {"Rh1–C2": 1.91, "C2–O3": 1.19, "Rh1–O5": 2.18, "C4–O5": 1.25}, "bader_charge_e": -0.51, "bader_charges_e": {"Rh1": 0.32, "C2": 0.79, "O3": -1.1, "C4": 0.55, "O5": -1.08}, "work_function_eV": {"the_layer_alone": 4.67, "with_it": 4.81}, "wavenumbers_cm-1": "55 74 100 175 190 203 286 349 374 407 420 449 506 1435 1762", "to_the_nearest_spectators_Å": ["O3–I(l) 3.77", "C4–I(l) 4.22", "Rh1–I(l) 5.73"], "structure_Å": "Rh1 0.00 0.00 2.11; C2 -1.87 -0.39 2.11; O3 -2.75 -0.46 2.90; C4 2.46 0.10 1.32; O5 2.13 0.17 2.52; Rh(s) -1.61 -0.70 0.12; Rh(s) -0.25 1.63 0.00; Rh(s) 1.10 -0.74 -0.04; Rh(s) 2.46 1.67 0.03; Rh(s) 3.80 -0.73 0.08; I(l) -4.29 -3.82 2.14; I(l) 6.53 0.84 2.14; I(l) -1.60 5.50 2.15"}, "notes": ["Some of the clean face's values are from a cell of another width."], "notes_on_the_results": {"doubts": ["Rh(CO)2* has a ligand that touches its Rh only by another atom than the usual C, which is 2.58 Å away.", "Rh(CO)2* on the clean face has a ligand that touches its Rh only by another atom than the usual C, which is 2.59 Å away."]}, "run_times": ["a search for a fragment's layers with the learned potential PET-MAD (120 atoms): 3,803 s on 16 vCPUs (Intel Xeon).", "anneals by molecular dynamics, and relaxations with a learned potential, and not DFT (104 atoms): 115 s on one shared H100.", "relaxations with a learned potential, and not DFT, 2 runs (104 to 109 atoms): 1 to 2 s each on one shared H100.", "rev-vdW-DF2 relaxation of a slab in our DFT code, 8 runs (104 to 109 atoms): 93 to 403 s each on 16 vCPUs (AMD EPYC, Intel Xeon).", "rev-vdW-DF2 single point on a slab in our DFT code, with a search for lower electronic states, 4 runs (104 to 109 atoms): 87 to 2,181 s each on 16 vCPUs (AMD EPYC, Intel Xeon).", "a search for a fragment's poses with the learned potential PET-MAD (105 atoms): 804 s on 16 vCPUs (AMD EPYC).", "a search for a fragment's poses among spectators with the learned potential PET-MAD (109 atoms): 409 s on 16 vCPUs (AMD EPYC).", "r²SCAN+rVV10 single point on a slab in our DFT code, with a search for lower electronic states, 2 runs (104 to 109 atoms): 381 to 1,204 s each on 16 vCPUs (AMD EPYC, Intel Xeon).", "optB88-vdW single point on a slab in our DFT code, with a search for lower electronic states, 2 runs (104 to 109 atoms): 105 to 248 s each on 16 vCPUs (AMD EPYC, Intel Xeon).", "RPBE single point on a slab in our DFT code, with a search for lower electronic states, 2 runs (104 to 109 atoms): 79 to 86 s each on 16 vCPUs (AMD EPYC).", "rev-vdW-DF2 force constants of an adsorbate by finite differences in our DFT code (109 atoms): 1,083 s on 16 vCPUs (AMD EPYC)."]}